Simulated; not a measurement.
{"formula": "MgPd2Cu", "space_group": "Fm-3m", "property": "surface energy and work function", "of": {"face": "(1 1 0)", "termination": "MgPd2Cu, with MgPd2Cu at 2.16 Å beneath it as cut"}, "method": {"name": "r²SCAN on a slab", "program": "dft", "known_error": "In our r²SCAN tests, work functions were 0.2 eV too low on average and up to 0.7 (37 faces of 16 crystals), and five elements' mean surface energies within 21% of measurement; compounds' are untested."}, "notes": ["The surface stress is rough: in our test on one face of a metal, it went from 0.8 to 1.9 N/m with the mesh and the thickness.", "The cut breaks 15.2 Mg–Cu (3.05 Å), 15.2 Mg–Pd (2.64 Å), 15.2 Pd–Cu (2.64 Å) and 15.2 Pd–Pd (3.05 Å) bonds per nm², for the two new faces together.", "The slab is bare and stoichiometric. A learned potential (PET-OMat) chose its cut and starting positions, from which r²SCAN relaxed it. A reconstruction may have been missed, and no other thickness was tried."], "values": {"surface_energy_J_per_m2": 1.42, "work_function_eV": 4.25, "tensile_surface_stress_averaged_over_directions_N_per_m": 1.5, "outer_atoms_move_out_from_slab_middle_A": {"Mg": 0.15, "Pd": -0.11, "Cu": -0.03}}, "structure": {"cell": {"a": 6.104}, "sites": [["Mg", "4a", 0, 0, 0], ["Pd", "8c", 0.25, 0.25, 0.25], ["Cu", "4b", 0.5, 0.5, 0.5]], "relaxed_in": "r²SCAN", "starting_structure": "a calculated one from the Open Quantum Materials Database", "slab": {"atoms": 28, "thickness_A": 15.1, "surface_cell": {"a": 4.32, "b": 6.1, "gamma": 90.0}}}, "ground_state": {"method": "r²SCAN", "program": "dft", "energy_above_hull_meV_per_atom": 0, "magnetic_order": "none"}, "run_times": {"this_property": ["The learned potential PET-OMat, first guess at the structure, which DFT may not use (4 atoms): 9 s on 4 vCPUs (AMD EPYC).", "The learned potential PET-OMat, screening and relaxations of candidate slabs, 3 runs (at most 112 atoms): from 22 s (1 face) to 82 s (8 faces) on 16 vCPUs, summing to 2.3 min.", "r²SCAN relaxation in a fixed cell, 6 runs (cell with vacuum, 4 steps): from 13 s (16 atoms, 81 k-points) to 48 s (32 atoms, 45 k-points) on 16 vCPUs, summing to 3.0 min.", "r²SCAN single point, 6 runs: from 22 s (20 atoms, 169 k-points, cell with vacuum) to 73 s (32 atoms, 104 k-points, cell with vacuum) on 16 vCPUs, summing to 4.4 min.", "r²SCAN single point, 5 runs: from 68 s (4 atoms, 3,211 k-points) to 2.4 min (4 atoms, 3,627 k-points) on 4 vCPUs (Intel Xeon), summing to 8.0 min.", "Together these used 3.1 vCPU-hours.", "These runs were for 6 cuts of its faces together."]}}